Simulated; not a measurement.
{"formula": "Ba2Zn2In", "space_group": "Cmmm", "property": "relaxed structure and formation energy", "method": {"name": "r²SCAN", "program": "dft", "known_error": "On alloys and other crystals with few anions or none in our tests, it missed measured formation enthalpies by 0.05 eV per atom and volumes by 1.5% on average. Its competing phases and elements may have used any of our builds. Put on one zero, their energies agreed within 0.13 meV per atom in nine of ten, but about one magnetic run in fifty ended in another state."}, "notes": ["The hull is built from a list of measured and predicted phases of these elements, in the same method. Most of those were relaxed by a learned potential and then loosely by DFT, which in a few left the potential's cell as it was.", "The states at the Fermi level are averaged over about 0.1 eV.", "The formation energy is relative to bcc Ba, hcp Zn and tetragonal In."], "structure": {"cell": {"a": 4.483, "b": 16.497, "c": 4.401}, "sites": [["Ba", "4i", 0, 0.119, 0], ["Zn", "4j", 0, 0.2859, 0.5], ["In", "2c", 0.5, 0, 0.5]], "relaxed_in": "r²SCAN", "before_relaxation": {"source": "a calculated one from the Alexandria database", "space_group": "Cmmm", "cell": {"a": 4.573, "b": 16.638, "c": 4.352}, "sites": [["Ba", "4i", 0, 0.1195, 0], ["Zn", "4j", 0, 0.2878, 0.5], ["In", "2c", 0.5, 0, 0.5]]}}, "values": {"formation_energy_eV_per_atom": -0.31, "energy_above_hull_meV_per_atom": 65, "cohesive_energy_eV_per_atom": 2.19, "band_gap_eV": 0.0, "states_at_fermi_level_per_eV_per_atom": 0.62, "unenhanced_sommerfeld_coefficient_mJ_per_K2_per_mol_of_atoms": 1.47, "density_g_per_cm3": 5.31, "volume_Å3_per_atom": 32.55, "magnetic_order": "none", "dimensions_of_bonding": 3, "is_polar": false, "nearest_neighbours_Å": {"Zn–Zn": 2.54, "Ba–Zn": 3.51, "Zn–In": 3.53}, "neighbours": {"Ba": "6 Zn (4 at 3.51 and 2 at 3.52 Å), 4 In at 3.70 Å and 1 Ba at 3.93 Å", "Zn": "2 Zn at 2.54 Å (124° apart), 6 Ba (4 at 3.51 and 2 at 3.52 Å) and 1 In at 3.53 Å", "In": "2 Zn at 3.53 Å and 8 Ba at 3.70 Å"}, "lowest_mixture_of_other_formulas": [{"formula": "BaZn5", "space_group": "Cmcm", "share_of_atoms": 0.48, "formation_energy_eV_per_atom": -0.26, "structure_is_from": "the Materials Project"}, {"formula": "Ba28In11", "space_group": "Imm2", "share_of_atoms": 0.275, "formation_energy_eV_per_atom": -0.395, "structure_is_by_analogy": true}, {"formula": "BaIn", "space_group": "Cmcm", "share_of_atoms": 0.245, "formation_energy_eV_per_atom": -0.579, "structure_is_from": "the Materials Project"}], "energy_above_that_mixture_meV_per_atom": 65}, "notes_on_the_results": {"notes": ["DFT reaches this structure both by itself and after a learned potential has taken the relaxation's first steps. No distortion of lower symmetry was looked for, except any that an order of spins or orbitals brings, so the crystal may be unstable against one.", "Another structure of this formula, one from Alexandria in space group Immm, lies 23 meV per atom below the crystal. That structure has a formation energy of −0.333 eV per atom and 31.8 Å³ per atom, and is listed with 5 atoms in its primitive cell. On its own mesh of k-points, that structure's gap is zero in r²SCAN.", "No lower state came from starting with parallel spins."]}, "run_times": {"relaxation_and_ground_state": ["The learned potential PET-MAD, first guess at the structure, which DFT may not use (5 atoms): 12 s on 4 vCPUs (AMD EPYC).", "r²SCAN single point, 6 runs (5 atoms): from 7 s (224 k-points, light settings) to 14 s (224 k-points, spin-polarised, light settings) on 4 vCPUs (AMD EPYC), summing to 62 s.", "r²SCAN relaxation, 3 runs (5 atoms): from 9 s (100 k-points, 4 steps) to 25 s (280 k-points, 7 steps) on 4 vCPUs (AMD EPYC), summing to 45 s.", "r²SCAN relaxation (5 atoms, 576 k-points, 5 steps): 13 s on 16 vCPUs (AMD EPYC).", "r²SCAN single point with band energies (5 atoms, 280 k-points, bands at 262 k-points): 9 s on 16 vCPUs (AMD EPYC).", "Together these used 14 vCPU-minutes."]}}